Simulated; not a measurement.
{"formula": "Ge2TeSe", "space_group": "Pm", "property": "point defect", "of": {"defect": "interstitial Te"}, "method": {"name": "r²SCAN+rVV10 supercell at one k-point, searched from several starting structures in PBEsol, corrected for its size, and set against HSE06's band edges", "program": "VASP 6.6.1, with our DFT code for the band edges and the permittivity, and pydefect 0.10.1 for the correction", "known_error": "This sort of defect wasn't checked systematically, but donors' levels deeper than 0.1 eV were 0.4 eV from measured ones on average, and anion vacancies' 0.6 eV; formation energies were 0.5 eV off for Schottky and Frenkel pairs, nearly all in halides, and a like calculation of neutral oxygen vacancies was 0.8 eV off; those tests had no host whose gap r²SCAN closes."}, "caution": "Some of these results are doubtful; see the notes after them.", "structure": {"cell": {"a": 4.276, "b": 4.045, "c": 5.91, "beta": 94.32}, "sites": [["Ge", "1a", 0, 0, 0], ["Ge", "1b", 0.4645, 0.5, 0.4688], ["Te", "1a", 0.9223, 0, 0.5162], ["Se", "1b", 0.3965, 0.5, 0.03]], "relaxed_in": "r²SCAN+rVV10", "starting_structure": "an ordered model of a disordered alloy, made by putting other elements into a structure from the Materials Project or the Crystallography Open Database and relaxing it with the learned potential PET-OMat"}, "values": {"host_band_gap_eV": 0.2, "stable_charges": [0, -2], "further_charges_may_be_stable": true, "transition_levels": [{"charges": "0/-2", "above_valence_band_eV": 0.18, "below_conduction_band_eV": 0.02}], "formation_energy_with_fermi_level_at_valence_band_top_eV": {"0": 1.64, "-2": 2.01}, "formation_energy_with_fermi_level_in_mid_gap_eV": 1.64, "growth_for_these_energies": {"favours_the_defect": "most", "chemical_potentials_from_elements_at_0_K_eV": {"Te": -0.07}, "in_equilibrium_with": ["the phases into which the crystal would decompose, in its place", "solid GeTe from Alexandria", "solid GeSe₂ from the Materials Project"]}, "opposite_growth": {"chemical_potentials_from_elements_at_0_K_eV": {"Te": -0.14}, "in_equilibrium_with": ["the phases into which the crystal would decompose, in its place", "elemental Ge", "solid GeSe from Alexandria"], "adds_to_formation_energy_eV": 0.07}}, "ground_state": {"method": "r²SCAN+rVV10", "program": "our DFT code", "energy_above_hull_meV_per_atom": 58, "magnetic_order": "none"}, "notes_on_the_results": {"notes": ["Charges from 0 to −2 were calculated, in a supercell of 48 atoms whose images lie 11.1 Å apart. There, at one mean-value k-point, away from Γ, VASP relaxed 13 defect structures with PBEsol, and then, with r²SCAN+rVV10, the best at each charge that the defect held. A relaxation stops, often at its first step in the second functional, once it is predicted to gain under 4 meV more in the first or 8 meV in the second, and that gain is counted. One that runs out of steps may have up to 50 meV left. The size correction (after Kumagai and Oba) uses a static permittivity of 37 to 99 by axis, from our DFT code's perturbation theory with r²SCAN. That functional gives this crystal next to no gap, so the permittivity is a rough one, from a coarse k-mesh that avoids the points of high symmetry.", "Aligned by the mean electrostatic potential, HSE06's valence-band top lies 0.05 eV below r²SCAN+rVV10's, and its conduction-band bottom 0.13 eV above r²SCAN+rVV10's, whose gap is 0.03 eV with the supercell's settings. Since its bands meet or nearly do, r²SCAN+rVV10's edges needn't be the same states as HSE06's, so whatever rests on them is rough. Spin–orbit coupling is left out, and may narrow that gap by up to a few tenths of an eV. Unless it is said below, a deep level stays put while those edges move, so its depth changes by that edge's shift.", "The level (0/−2) takes more than one electron at once (negative U), and there the charge −1 lies at most 0.02 eV higher (as 0 with a free electron).", "At a charge of −2, it has 5 Ge at 2.69 to 3.19 Å and 1 Se at 3.02 Å, and one Se atom has moved 1.8 Å away from it. At a charge of 0, it has 1 Se at 2.54 Å, 3 Ge at 2.72 to 2.98 Å and 1 Te at 3.25 Å, and one Se atom has moved 1.4 Å away from it.", "These energies put the crystal 58 meV per atom above its competing phases of other formulas, so it is taken as level with them, which narrows the chemical potentials' range or fixes them. From its element at 0 K, whatever else that would form, it costs 0.07 eV less.", "No run was made at a positive charge, since the search stops where PBEsol shows no level of the defect's own for more holes, so such a state isn't ruled out. That near the conduction-band bottom, and at so high a charge, (0/−2) may not lie in the gap at all, given the error of the correction for the cell's size.", "No growth is in equilibrium with so unstable a crystal. Its own atoms' chemical potentials are on average 0.06 eV higher than those that are used, and one element's may be several times that, which would shift the formation energies, but not the levels.", "The level (0/−2) lies inside r²SCAN's own conduction band, and would leave the gap if it moved with that edge to HSE06's. Only its likeliest places were calculated, so a lower one may have been missed. Only the nearest neighbours are listed, so longer bonds may be left out.", "The remaining notes are on the crystal's structure and ground state.", "The ground state's bands, in r²SCAN+rVV10, touch or overlap only slightly, and that functional can close a real gap."]}, "run_times": {"this_property": ["Our DFT code, r²SCAN single point, 2 runs (4 atoms): 5 s (90 k-points) and 8 s (350 k-points) on 4 vCPUs (AMD EPYC).", "Our DFT code, r²SCAN single point with band energies, 6 runs (4 atoms): from 6 s (216 k-points, bands at 20 k-points) to 15 s (216 k-points, bands at 339 k-points) on 4 vCPUs (AMD EPYC), summing to 53 s.", "Our DFT code, r²SCAN single point with band energies (4 atoms, 216 k-points, bands at 2,024 k-points): 24 s on 16 vCPUs (AMD EPYC).", "Our DFT code, HSE06 single point with band energies, 4 runs (4 atoms, 168 k-points): from 54 s (bands at 3 k-points) to 3.1 min (bands at 9 k-points) on 16 vCPUs, summing to 6.4 min.", "Our DFT code, r²SCAN DFPT permittivity and Born charges with their ground state (4 atoms, 72 k-points): 79 s on 4 vCPUs (AMD EPYC).", "Our DFT code, r²SCAN DFPT Γ-point phonons with their ground state (4 atoms, 72 k-points): 3.1 min on 4 vCPUs (AMD EPYC).", "pydefect, finite-size charge corrections, 6 runs: 2 to 3 s each on 4 vCPUs, summing to 15 s.", "Its runs, timed or not, include those on the perfect crystal, and any on an element, but not those behind its hull of competing phases."]}}